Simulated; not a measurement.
{"formula": "Cs3K2PuF9", "space_group": "P-3m1", "property": "relaxed structure and formation energy", "method": {"name": "r²SCAN", "program": "dft", "known_error": "On compounds of Pa to Cm in our tests, with or without rVV10, it missed over 50 measured formation enthalpies by 0.07 to 0.08 eV per atom and 147 volumes by 2.2% on average."}, "notes": ["A learned potential took the relaxation's first steps, and DFT finished it. No distortion of lower symmetry was looked for, except any that an order of spins or orbitals brings, so the crystal may be unstable against one.", "The values with spin–orbit coupling rest on a further run, with no atom moved and the spins started along c. All the others leave it out. With Pa to Cm we haven't tested the coupling's effect on the formation energy against measurement, and it can differ much between functionals and between programs.", "The hull is built from a list of measured and predicted phases of these elements, in the same method. Most of those were relaxed by a learned potential and then loosely by DFT, which in a few left the potential's cell as it was.", "In our tests the cohesive energies of Th to Cm missed by up to 1 eV per atom.", "The density takes Pu's mass number as 244.", "A label such as Cs1 counts that element's sites, in the structure's order.", "The formation energy is relative to bcc Cs, bcc K, distorted δ-Pu (not its usual form, antiferromagnetic in r²SCAN, unlike the real metal) and F₂ molecules.", "Our list of phases has no other structure of this formula, so none was compared.", "A partly filled 5f shell has several states in r²SCAN, and a calculation can end in one that is up to 0.1 eV per atom above the lowest, with another gap and another ranking of the magnetic orders.", "The moments on plutonium are the spins alone, without the orbital moment, which opposes the spin and is usually as large or larger. The real moments on plutonium, and their order, may be quite different, or they may vanish.", "Plutonium has no stable isotope, so this crystal is radioactive.", "r²SCAN can choose the wrong magnetic order, or give one to a crystal that really has none."], "caution": "Some of these results are doubtful; see the notes after them.", "values": {"formation_energy_eV_per_atom": -3.271, "energy_above_hull_meV_per_atom": 37, "cohesive_energy_eV_per_atom": 4.26, "band_gap_eV": 1.47, "gap_is_direct": true, "least_direct_gap_eV": 1.47, "density_g_per_cm3": 4.3, "volume_Å3_per_atom": 22.95, "magnetic_order": "ferromagnetic", "kind_of_order_is_decided_in_this_method": false, "net_moment_μB_per_formula_unit": 4.0, "formation_energy_with_spin_orbit_eV_per_atom": -3.284, "band_gap_with_spin_orbit_eV": 1.52, "dimensions_of_bonding": 3, "is_polar": false, "nearest_neighbours_Å": {"Pu–F": 2.16, "K–F": 2.52, "Cs–F": 2.86}, "neighbours": {"Cs1": "12 F (6 at 3.39 and 6 at 3.44 Å) [CsF₁₂ cuboctahedron]", "Cs2": "9 F (3 at 2.86 and 6 at 3.52 Å) [3 more F at 4.20 Å]", "K": "6 F (3 at 2.52 and 3 at 2.63 Å) [KF₆ octahedron, angles 85 to 94°]", "Pu": "6 F at 2.16 Å [PuF₆ octahedron, angles 86 to 94°]", "F1": "2 K at 2.52 Å (180° apart) and 4 Cs (2 at 2.86 and 2 at 3.39 Å)", "F2": "1 Pu at 2.16 Å, 1 K at 2.63 Å and 3 Cs (1 at 3.44 and 2 at 3.52 Å)"}, "shortest_distances_of_other_pairs_Å": {"Cs–K": 3.67}, "lowest_mixture_of_other_formulas": [{"formula": "Cs3PuF7", "space_group": "Cm", "share_of_atoms": 0.733, "formation_energy_eV_per_atom": -3.447, "structure_is_by_analogy": true}, {"formula": "KF", "space_group": "Fm-3m", "share_of_atoms": 0.267, "formation_energy_eV_per_atom": -2.929, "structure_is_from": "the Materials Project"}], "energy_above_that_mixture_meV_per_atom": 37}, "structure": {"cell": {"a": 6.782, "c": 8.641}, "sites": [["Cs", "1a", 0, 0, 0], ["Cs", "2d", "1/3", "2/3", 0.242], ["K", "2d", "1/3", "2/3", 0.8171], ["Pu", "1b", 0, 0, 0.5], ["F", "3e", 0.5, 0, 0], ["F", "6i", 0.1444, 0.8556, 0.6541]], "relaxed_in": "r²SCAN", "before_relaxation": {"source": "a calculated one from the Alexandria database", "space_group": "P-3m1", "cell": {"a": 6.936, "c": 8.655}, "sites": [["Cs", "1a", 0, 0, 0], ["Cs", "2d", "1/3", "2/3", 0.2429], ["K", "2d", "1/3", "2/3", 0.8153], ["Pu", "1b", 0, 0, 0.5], ["F", "3e", 0.5, 0, 0], ["F", "6i", 0.1447, 0.8553, 0.648]]}}, "notes_on_the_results": {"notes": ["The lowest orders that were compared lie within 1 meV per magnetic atom of each other, so in this method the crystal would order only below about 10 K, if at all, unless other pairs of spins couple more strongly.", "The magnetic order is undecided, since the lowest states are too close to rank with confidence.", "The band gap is direct, at L. Both edges of the gap belong to the majority spin. The conduction bands are as low at A, to within 0.01 eV. r²SCAN puts the filled 5f levels of plutonium too high and the empty ones too low, so the real gap may be much wider than r²SCAN's, as it was by 1.5 to 2 eV in our tests of three dioxides."]}, "run_times": {"relaxation_and_ground_state": ["The learned potential PET-OMat, first guess at the structure, which DFT may not use (15 atoms): 7 s on 4 vCPUs (AMD EPYC).", "r²SCAN single point, 3 runs (15 atoms, spin-polarised): from 18 s (36 k-points, light settings) to 27 s (48 k-points, light settings) on 4 vCPUs, summing to 69 s.", "r²SCAN single point, 5 runs (spin-polarised): from 12 s to 48 s (both of those: 30 atoms, 24 k-points, light settings) on 16 vCPUs, summing to 2.2 min.", "r²SCAN relaxation (15 atoms, 36 k-points, spin-polarised, 7 steps): 50 s on 16 vCPUs (Intel Xeon).", "r²SCAN single point with band energies, 2 runs (15 atoms, 144 k-points, spin-polarised): 15 s (bands at 25 k-points) and 30 s (bands at 19 k-points) on 16 vCPUs.", "r²SCAN single point with band energies (15 atoms, 18 k-points, bands at 11 k-points, spin-polarised): 25 s on 4 vCPUs (AMD EPYC).", "r²SCAN+SOC single point with band energies (15 atoms, 18 k-points, bands at 11 k-points): 33 s on 16 vCPUs (AMD EPYC).", "Together these used 76 vCPU-minutes."]}}